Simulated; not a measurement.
{"formula": "RbPbPaS4", "space_group": "Imma", "property": "refractive index and optical absorption", "method": {"name": "r²SCAN+rVV10 by independent particles, moved to HSE06's gap, without excitons, local fields, phonons or spin–orbit coupling", "program": "dft", "known_error": "In our tests on 54 crystals with direct gaps over 1.2 eV, it missed the refractive index measured below the gap by 3% on average, while Abbe numbers were about a quarter too high, and absorption near the edge was often only half the measured."}, "notes": ["If p, d or f levels of Pb and Pa form a band edge, spin–orbit coupling mixes them, which can brighten a weak or forbidden transition, though not one that parity forbids. r²SCAN+rVV10 misplaces the f levels of Pa, so the transitions from or to them are unreliable.", "The onsets share the error of HSE06's gap. In our three tests on gaps that end in an empty f level, HSE06 without spin–orbit coupling lay 0 to 1.1 eV above the measured optical gap.", "Coordinates of k are in the reciprocal axes of the conventional cell.", "The remaining notes are on the crystal's structure and ground state.", "Few compounds of Pa have been made, so a missing competing phase is likelier than usual.", "Without spin–orbit coupling, the gap in r²SCAN+rVV10 of a compound of Pb, Bi or Po can be far wider than the real one, as it is in PbTe and Bi₂Te₃.", "With spin–orbit coupling a gap in r²SCAN+rVV10 is usually too narrow, so it needn't be nearer the real one than the gap without."], "caution": "Some of these results are doubtful; see the notes after them.", "values": {"refractive_index_at_long_wavelengths": 2.42, "electronic_permittivity": 5.85, "refractive_index_at_589_nm": 2.62, "refractive_index_at_589_nm_by_polarisation": {"along a": 2.63, "along b": 2.59, "along c": 2.65}, "birefringence_at_long_wavelengths": 0.056, "birefringence_at_589_nm": 0.058, "abbe_number": null, "onset_of_direct_absorption_at_1_per_μm_eV": 2.7, "onset_above_band_gap_eV": 0.66, "onset_of_direct_absorption_at_10_per_μm_eV": 3.15, "direct_absorption_at_589_nm_per_μm": 0, "efficiency_of_an_ideal_solar_cell_0.5_μm_thick_by_direct_absorption_percent": 7.5}, "structure": {"cell": {"a": 8.338, "b": 9.719, "c": 10.429}, "sites": [["Rb", "4e", 0, 0.25, 0.6944], ["Pb", "4a", 0, 0, 0], ["Pa", "4c", 0.25, 0.25, 0.25], ["S", "8h", 0, 0.0749, 0.2712], ["S", "8i", 0.2127, 0.25, 0.0049]], "relaxed_in": "r²SCAN+rVV10", "starting_structure": "a calculated one from the Alexandria database"}, "ground_state": {"method": "r²SCAN+rVV10", "program": "dft", "energy_above_hull_meV_per_atom": 68, "magnetic_order": "none"}, "notes_on_the_results": {"notes": ["Every transition is moved up by 0.72 eV, which makes the least direct gap 2.20 eV, as in HSE06. The band gap in HSE06 is 2.04 eV, and without phonons nothing is absorbed between the two.", "The transition across r²SCAN+rVV10's least direct gap, at the zone-boundary point k = (0, 0, 1), is forbidden or nearly so: its Kane energy 2|p|²/m is under 0.01 eV. The first transition at that point whose mean Kane energy is 1 eV or more lies 2.13 eV higher.", "Direct absorption that is under 1 per μm, but can still matter in a thick piece, begins at the least direct gap of 2.20 eV.", "The polarisations' onsets lie close together: their spread, from where one reaches 1 per μm to where all do, is 0.02 eV.", "Up to 9 eV, the mean ε₂, smoothed by 0.1 eV, has peaks of 5.6 at 3.8 eV and 11 at 5.6 eV.", "The mean index rises by 0.2296 from 656 to 486 nm, for an Abbe number of 7.1, which doesn't count, since the crystal absorbs at or near those wavelengths.", "Sunlight (AM1.5G) offers 13.6 mA/cm² above the band gap of 2.04 eV, of which a film 500 nm thick on a mirror, with no reflection at its front, absorbs 4.8 by direct transitions. With only the radiative loss of a perfect absorber with that gap, a film's efficiency would be 7.5%.", "Spin–orbit coupling, which is left out, narrows the least direct gap by 0.23 eV, and may move the onsets by as much. The absorption at 589 nm could then be much stronger.", "The remaining notes are on the crystal's structure and ground state.", "The crystal's relaxation moved far from the starting structure."]}, "run_times": {"this_property": ["HSE06 single point with band energies (14 atoms, 45 k-points, bands at 5 k-points): 3.3 min on 16 vCPUs (Intel Xeon).", "r²SCAN+rVV10 single point with independent-particle optics (14 atoms, 45 k-points, 159 bands, k·p interpolation between the k-points): 1.7 min on 4 vCPUs (Intel Xeon).", "r²SCAN+rVV10 single point with independent-particle optics (14 atoms, 45 k-points, 1 k-point for the optics, 47 empty bands): 54 s on 4 vCPUs (Intel Xeon).", "Together these used 63 vCPU-minutes."]}}